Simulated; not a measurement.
{"formula": "WNiPt2", "space_group": "Pmmm", "property": "optical response and colour of a metal", "method": {"name": "r²SCAN", "program": "dft", "known_error": "In our tests on 21 metals, its reflectance near 633 nm missed the measured one by 4 percentage points in the median, but by 19 to 28 in copper, TiN and AuAl₂, and in an earlier test by 38 in VN."}, "notes": ["The spectrum is that of independent particles, without local fields or spin–orbit coupling. The free electrons' damping isn't calculated, but taken as 0.1 eV. The transitions between bands are smeared by 0.1 eV, and their lifetimes, which would smooth peaks and dips, are left out.", "A reflectance is a flat surface's at normal incidence, and the colour is that of its mirror reflection in daylight. They and ε are means over polarisations. The film is free-standing and has that mean ε, and the sunlight is AM1.5G. The sphere is far smaller than the wavelength, and a value for a range is a mean over photon energy.", "The lowest plasmon is taken as the first energy at which ε₁ rises through zero with an ε₂ under 2, or under 5 if that zero is sharp."], "values": {"unscreened_plasma_energy_of_free_electrons_eV": 6.08, "least_unscreened_plasma_energy_over_polarisations_eV": 5.15, "polarisation_of_plasmon_and_onset": "along a", "lowest_plasmon_eV": null, "interband_onset_eV": null, "reflectance_percent": {"450 nm": 66, "550 nm": 63, "633 nm": 63, "650 nm": 63}, "permittivity_at_633_nm": {"ε1": -0.41, "ε2": 36}, "interband_ε2": {"0.5 eV": 37, "0.75 eV": 42, "1 eV": 41, "1.25 eV": 35, "1.5 eV": 38, "2 eV": 35, "3 eV": 22, "5 eV": 8.8}, "plasmonic_quality_−ε1/ε2_at_633_nm": 0.01, "colour_CIELAB": {"L*": 84, "a*": 0, "b*": -2, "C*": 2}, "sunlight_absorbed_by_an_opaque_piece_percent": 34, "daylight_through_a_10_nm_film_percent": 11, "width_of_hyperbolic_range_eV": 0.0, "absorption_of_a_small_sphere_in_water_um2_per_um3": {"400 to 700 nm": 8.6, "700 to 1350 nm": 3.3}, "mean_interband_ε2_from_800_to_2500_nm": 38}, "structure": {"cell": {"a": 2.736, "b": 3.866, "c": 5.345}, "sites": [["W", "1a", 0, 0, 0], ["Ni", "1c", 0, 0, 0.5], ["Pt", "2t", 0.5, 0.5, 0.2537]], "relaxed_in": "r²SCAN", "starting_structure": "a calculated one from the Alexandria database"}, "ground_state": {"method": "r²SCAN", "program": "dft", "energy_above_hull_meV_per_atom": 57, "magnetic_order": "none"}, "notes_on_the_results": {"notes": ["The free electrons' plasma energy is 6.08 eV (7.4 along a, 5.2 along b and 5.5 along c). The plasmon is given for light polarised along a, where the crystal conducts best. That polarisation's ε₁ first rises through zero at 12.84 eV, but with an ε₂ of 2.4 that is too damped to count as a plasmon. With such a loss a zero counts only if its width is under a fifth of its energy, and this one's width is 8.33 eV. That polarisation has no plasmon up to 24 eV.", "Up to 8 eV, the mean ε₂ of the transitions between bands has a local peak of 44 at 0.9 eV. For light polarised along a, the ε₂ of the transitions between bands is already over 1 at 0.3 eV, the lowest energy that is looked at, so no onset is given.", "At 633 nm, by axis, ε is −5.9 + 32i along a, 0.72 + 35i along b and 4.0 + 41i along c. Depending on the polarisation, it reflects 64% along a, 62% along b and 63% along c, a contrast of 2 points.", "The absorption of a small sphere of it in water has no strong, clear peak between 0.5 and 5 eV, but rises to 61 μm² per μm³ by 5 eV. The sphere's plasmon needs ε₁ near −3.5 and a small ε₂.", "From 0.77 eV to 2.36 eV, ε₁ is negative for one polarisation and positive for another. But to count as hyperbolic it has to be larger in size than ε₂ in both, and no such range is 0.05 eV wide. Within that stretch it comes nearest at 1.32 eV, where ε is −17 + 36i along a, 16 + 36i along b and 12 + 39i along c."]}, "run_times": {"this_property": ["r²SCAN single point with independent-particle optics (4 atoms, 1,056 k-points, 528-point k-mesh for the optics, 75 bands, k·p interpolation between the k-points): 1.9 min on 4 vCPUs (Intel Xeon)."]}}